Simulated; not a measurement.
{"formula": "ZnFeTi(PO4)3", "space_group": "R3c", "property": "lattice thermal conductivity", "of": {"temperature_K": 300}, "method": {"name": "the phonons' Boltzmann equation with three-phonon, four-phonon and isotope scattering but none by spins, and wave-like tunnelling between branches, on forces from r²SCAN+U", "program": "The DFT code, phono3py 4.13 and FourPhonon 1.3, with our own scripts for the force constants", "known_error": "In our test of r²SCAN near 300 K on 7 crystals with such strongly damped phonons, it was typically a factor of 1.4 from the measured value, and mostly too low. None of those was a metal or a magnet, or held hydrogen."}, "notes": ["The crystal is taken as perfectly ordered, and any mixing of its elements on one kind of site, as in a solid solution, would usually lower the conductivity, and greatly if their masses differ widely.", "The conductivity is a mean over directions, for the perfect lattice as it is at 0 K, whether or not that survives to this temperature.", "The force constants were fitted to the forces in 48 randomly displaced supercells, with Born charges found by perturbation theory with PBEsol+U, on the crystal as relaxed in that, with a U of 3.5 eV on Fe.", "The forces are those of the antiferromagnetic state that was calculated, at 0 K. Heat that the spins carry is left out, and so is their scattering of phonons. That scattering would lower the lattice's part, above all where the spins are disordered. In our test at 300 K, MnF₂, MnO and MnTe, and NiO and Fe₂O₃ with a U, came out at 0.7 to 1.4 times their measured conductivities, but Cr₂O₃ at 3.4 times.", "The strongest bonds set the cubic forces' share, which says little of a loosely held atom.", "The carriers' medians are weighted by the heat that each mode carries, and that of the free path needn't be the product of the other two. These medians follow whichever modes still carry the heat, so more scattering can raise them.", "Branches are counted from the lowest at each wavevector.", "The phonons' mesh has 225 wavevectors, and a listed mode's share of the heat is that of all its equivalent wavevectors together. The modes nearest Γ also stand for the longer waves that the mesh misses, so their shares, and those of the lowest frequencies, depend on the mesh. The four-phonon rates are sampled at random, so the lifetime and share of a mode that is scattered mostly that way can be far off.", "Tunnelling between branches is in the conductivity, and is left out of the shares of the heat and of the medians.", "An element's sites are numbered in the order in which the structure lists them.", "The heat capacity and the diffusivity too are the vibrations' alone.", "Wavevectors q are in the reciprocal axes of the conventional cell.", "The remaining notes are on the crystal's structure and ground state.", "In our tests on oxides, the gap in r²SCAN with a U missed measured ones by 0.5 eV on average, and was about as often too wide as too narrow.", "r²SCAN+U can choose the wrong magnetic order, or give one to a crystal that really has none."], "caution": "Some of these results are doubtful; see the notes after them.", "values": {"conductivity_W_per_m_K": 1.9, "conductivity_by_axis_W_per_m_K": {"a": 2.1, "b": 2.1, "c": 1.7}, "isotopically_pure_conductivity_W_per_m_K": 1.9, "conductivity_in_100_nm_grains_W_per_m_K": 1.7, "conductivity_by_axis_within_one_100_nm_grain_W_per_m_K": {"a": 1.8, "b": 1.8, "c": 1.5}, "frequency_below_which_heat_is_carried_in_100_nm_grains_cm-1": {"50%": 71, "90%": 293}, "percent_of_heat_by_the_lowest_three_branches_in_100_nm_grains": 55, "lattice_thermal_diffusivity_mm2_per_s": 0.86, "isochoric_heat_capacity_MJ_per_m3_K": 2.26, "heat_carriers": {"median_free_path_nm": 12, "median_speed_km_per_s": 3.5, "median_lifetime_ps": 3.3, "percent_of_heat_capacity_that_carries_half_the_heat": 0.41}, "frequency_below_which_heat_is_carried_cm-1": {"50%": 59, "90%": 242}, "percent_of_heat_by_frequency_cm-1": {"0 to 50": 40, "50 to 100": 26, "100 to 150": 12, "150 to 200": 8, "200 to 250": 4, "250 to 300": 2, "300 to 350": 1, "350 to 400": 2, "over 400": 5}, "percent_of_heat_by_branch": {"1": 15, "2": 36, "3": 12, "4": 1, "5": 2, "6": 0, "7 to 108": 34}, "modes_that_carry_the_most_heat": [{"branch": 2, "at": "q = (1/5, 0, 0)", "equivalent_wavevectors": 6, "frequency_cm-1": 39, "speed_km_per_s": 4.2, "lifetime_ps": 19, "percent_of_heat": 14.7}, {"branch": 2, "at": "q = (0, 1/5, 1/3)", "equivalent_wavevectors": 6, "frequency_cm-1": 43, "speed_km_per_s": 4.2, "lifetime_ps": 9.2, "percent_of_heat": 5.5}, {"branch": 3, "at": "q = (1/5, 0, 0)", "equivalent_wavevectors": 6, "frequency_cm-1": 71, "speed_km_per_s": 5.8, "lifetime_ps": 3.4, "percent_of_heat": 4.9}, {"branch": 2, "at": "q = (1/5, 0, 1/3)", "equivalent_wavevectors": 6, "frequency_cm-1": 44, "speed_km_per_s": 3.9, "lifetime_ps": 9.2, "percent_of_heat": 4.8}, {"branch": 1, "at": "q = (0, 1/5, 1/3)", "equivalent_wavevectors": 6, "frequency_cm-1": 42, "speed_km_per_s": 3.8, "lifetime_ps": 7.9, "percent_of_heat": 3.9}, {"branch": 3, "at": "q = (0, 0, 1/3)", "equivalent_wavevectors": 2, "frequency_cm-1": 42, "speed_km_per_s": 7.7, "lifetime_ps": 7.7, "percent_of_heat": 3.6}, {"branch": 2, "at": "q = (1/5, 0, 2/3)", "equivalent_wavevectors": 6, "frequency_cm-1": 59, "speed_km_per_s": 3.6, "lifetime_ps": 9.2, "percent_of_heat": 3.2}, {"branch": 1, "at": "q = (1/5, 0, 1/3)", "equivalent_wavevectors": 6, "frequency_cm-1": 43, "speed_km_per_s": 4.1, "lifetime_ps": 4.8, "percent_of_heat": 2.8}], "heat_capacity_weighted_anharmonic_linewidth_percent_of_frequency": 4.1, "cubic_forces_at_classical_thermal_displacements_percent_of_harmonic": 13, "four_phonon_percent_of_heat_carrying_phonons_scattering": 20, "tunnelling_percent_of_conductivity": 37}, "structure": {"cell": {"a": 8.553, "c": 20.529}, "sites": [["Zn", "6a", 0, 0, -0.0002], ["Fe", "6a", 0, 0, 0.1417], ["Ti", "6a", 0, 0, 0.3533], ["P", "18b", 0.0386, 0.3708, 0.4131], ["O", "18b", 0.0029, 0.1912, 0.8076], ["O", "18b", 0.0179, 0.1811, 0.4222], ["O", "18b", 0.1437, 0.4635, 0.3527], ["O", "18b", 0.1664, 0.4828, 0.7396]], "relaxed_in": "r²SCAN+U (U = 2.5 eV on Fe and 1.4 eV on Ti)", "starting_structure": "a calculated one from the Materials Project"}, "ground_state": {"method": "r²SCAN+U", "program": "dft", "energy_above_hull_meV_per_atom": 9, "magnetic_order": "antiferromagnetic"}, "notes_on_the_results": {"notes": ["The conductivity would be 18% higher without four-phonon scattering, and unchanged in the relaxation-time approximation.", "Our own correction for the longest sound waves, which phono3py's mesh samples poorly, gives 11% of the conductivity.", "The grains' walls are taken to scatter every phonon. The conductivity in grains includes 0.72 W/(m K) of tunnelling, which was calculated again with the walls' scattering added to the modes' widths. The values by axis within one grain include tunnelling.", "Tunnelling isn't calculated again for the mean values without four-phonon scattering and with one isotope of each element, but is held at 0.72 W/(m K).", "By the fitted force constants, the lowest optical mode at Γ is 85 cm⁻¹, moving the atoms mostly perpendicular to c, with 82% of its kinetic energy on Zn and 11% on O; and the lowest mode of the waves that double the cell, at q = (1/2, 0, 1/2), is 58 cm⁻¹, with 50% of its kinetic energy on O (18% on O3 and 12% on O1), 20% on Zn and 15% on P. A mode can be low because its atoms are heavy, so these shares needn't show which atom is held most loosely.", "At 300 K its phonons are strongly damped. Heat then also shifts their frequencies, which is left out, and can change the value by a third or more.", "A separate calculation of its harmonic spectrum, by frozen waves, found no imaginary mode at its own wavevectors."]}, "run_times": {"this_property": ["Drawing of randomly displaced supercells: 3 s on 4 vCPUs (AMD EPYC).", "r²SCAN+U single point, 52 runs (spin-polarised): from 11 s (108 atoms, 2 k-points) to 2.3 min (180 atoms, 4 k-points) on 16 vCPUs, summing to 43 min.", "PBEsol+U single point (36 atoms, 3×3×3 k-mesh, spin-polarised): 34 s on 4 vCPUs (AMD EPYC).", "PBEsol+U single point (36 atoms, 108 k-points, spin-polarised): 34 s on 16 vCPUs (AMD EPYC).", "PBEsol+U relaxation (36 atoms, 3×3×3 k-mesh, spin-polarised, 6 steps): 19 s on 16 vCPUs (AMD EPYC).", "PBEsol+U single point with band energies, 2 runs (36 atoms, 108 k-points, spin-polarised): 32 s (bands at 3 k-points) and 54 s (bands at 43 k-points) on 16 vCPUs (AMD EPYC).", "PBEsol+U DFPT permittivity and Born charges with their ground state (36 atoms, 50 k-points, further k-points of its own for the field's response, spin-polarised): 44 s on 16 vCPUs (AMD EPYC).", "phono3py and FourPhonon, phonon Boltzmann transport with three-phonon scattering and randomly sampled four-phonon processes, after a fit of force constants to given forces (36 atoms, 225 three-phonon q-points): 8.4 min on 16 vCPUs (AMD EPYC).", "Together these used 15 vCPU-hours."]}}